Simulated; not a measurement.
{"formula": "Zr3TiSb2", "space_group": "Immm", "property": "magnetic moments under pressure", "method": {"name": "r²SCAN, from cells of slightly less and more volume with the shape and atoms relaxed, at 0 K", "program": "dft", "known_error": "In our tests of r²SCAN on three strongly magnetic metals, the net moment's fall with pressure was within 12% of the measured one in two of them, but three times too small in YFe₂, and in 29 crystals whose d ln m/d ln V was 1 or more, another meta-GGA found no magnetic order in half, and typically differed by a factor of two in the rest."}, "notes": ["The values leave out spin–orbit coupling."], "caution": "The crystal's structure or ground state is in some doubt; see the notes after the results.", "values": {"log_moment_slope_with_log_volume": 2.43, "hydrostatic_bulk_modulus_GPa": 115}, "structure": {"cell": {"a": 3.953, "b": 4.213, "c": 15.644}, "sites": [["Zr", "2a", 0, 0, 0], ["Zr", "4j", 0.5, 0, 0.176], ["Ti", "2c", 0.5, 0.5, 0], ["Sb", "4j", 0.5, 0, 0.3645]], "relaxed_in": "r²SCAN", "starting_structure": "a calculated one from the Alexandria database"}, "ground_state": {"method": "r²SCAN", "program": "dft", "energy_above_hull_meV_per_atom": 0, "magnetic_order": "antiferromagnetic"}, "notes_on_the_results": {"notes": ["With 2% less and more volume (steps of 0.02 in ln V), and the shape and atoms relaxed, in the same magnetic order, the pressure changes by +2.39 and −2.19 GPa, which is a bulk modulus of 115 GPa. Each 1% of volume changes a by 0.43%, b by 0.34% and c by 0.23%.", "The integral of the spin density's size, which is 0.23 μB per atom, changes by −4.85% when squeezed and by +4.85% when stretched, so d ln m/d ln V is 2.43.", "The remaining notes are on the crystal's structure and ground state.", "Only some starts reach its moments, and DFT often gives such a metal moments that the real one lacks, so this one's may not be real."]}, "run_times": {"this_property": ["r²SCAN relaxation in a fixed cell, 9 runs (12 atoms, 405 k-points, spin-polarised): from 34 s (1 step) to 1.9 min (4 steps) on 16 vCPUs (AMD EPYC), summing to 10 min."]}}